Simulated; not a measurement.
{"step": "CH3CH2CH3* → CH3CH2CH2* + H*", "face": "γ-TiAl(110)", "about": "Part of a network of reactions for the thermal atomic layer deposition of TiAl on itself. The slab was cut from the crystal at rev-vdW-DF2's lattice (a = 2.808, c = 4.064 Å), and is 8.4 Å thick, with its lowest 57% of atoms held and Al outermost. Its indices are those of the usual four-atom cell, whose a is √2 times that one. In rev-vdW-DF2 it had the lowest surface energy, by only 1 to 3%, of 8 endings of 5 low-index faces that aren't polar, each in its smallest cell, at chemical potentials midway between those of the film's equilibria with its two neighbouring solids. In rev-vdW-DF2's tests of this slab with Cl, CO and an adatom, a finer k-mesh than the energies' moved an energy of adsorption by up to 0.02 eV (1.3%), a wider cell (where the site was the same) by 0.02 eV (1.4%), and more held layers by 0.09 eV (6.0%), where the percentages are of those energies' mean size. The film is taken to be this form of the crystal, though it may grow in another, or be amorphous. The clean slab has no moment in rev-vdW-DF2, but r²SCAN+rVV10 has a magnetic state that is 5 meV an atom lower, which isn't used.", "method": "Plane-wave PAW DFT in our DFT code. rev-vdW-DF2 made the structures and vibrations, from starts that learned potentials proposed, and r²SCAN+rVV10, optB88-vdW and RPBE are single points on those structures. optB88-vdW is close kin to rev-vdW-DF2, so their agreement shows little, and RPBE has no dispersion, so it binds large fragments too weakly. A star marks what is adsorbed. Each fragment is alone in its cell on a clean face, where a film that grows is crowded and rough. Energies are electronic, with no zero-point energy unless they say so. The slab is Al48Ti36, with its lowest 48 atoms held, in a cell of 1.37 nm² by 27.5 Å, with a dipole correction. Its k-mesh is 2×2 shifted for structures and 3×3 for energies, which are extrapolated from a Gaussian smearing of 0.2 eV. Each energy had a search for lower electronic states. rev-vdW-DF2's also tested for a magnet, and the other methods have spin only where it found one. Wavenumbers are with the slab held still, so by the reduced mass the stretch of a bond to one of its atoms is too low, by up to about half where that atom is much the lighter. Reactants and products are each at their lowest found, and apart, from runs that aren't among those timed here. Free molecules and solids were relaxed in rev-vdW-DF2 too, in cells and meshes of their own, and each method has one cutoff for them and the slab. Atoms count as bonded within 1.22 times the sum of their covalent radii plus 0.1 Å, and hollows of different stacking aren't told apart.", "search": "The learned potential PET-MAD began 18 scans and 40 guesses with the bonds half made, and refined the lowest, which it also tried at 24 other places. Another learned potential climbed from 32 copies of the lowest tops. DFT tried 4 of the lowest paths, and a lower one may exist. Moves between sites and conformers are taken to be faster than the step. One calculator jumped between all these structures, which is the likely cause of any warning on its trajectory's energy.", "known_errors": ["Against 15 barriers of small molecules on Ru, Rh, Ir and NiAl, derived from measurements (three are those of functionals that match molecular beams, one of them RPBE), the mean absolute error was 0.41 eV (46% of the mean size) in rev-vdW-DF2, 0.50 (55%) in r²SCAN+rVV10, 0.35 (39%) in optB88-vdW and 0.16 (18%) in RPBE. On average rev-vdW-DF2 put the 7 from the gas 0.56 eV (77%) too low, the 5 splittings on the surface 0.29 eV (31%) too low and the 3 recombinations 0.28 eV (22%) too high. In rev-vdW-DF2, 29 differences between them of over 0.2 eV (0.87 on average) were 58% off, and 86% had the right sign. So rev-vdW-DF2 missed our pass mark (0.2 eV and 25%, with differences under 50% off and 85% right in sign). RPBE met it. Trends between faces are barely tested. No measured case had a halogen, a precursor or a large ligand, or was on Mo or a silicide.", "A random 162 steps were searched again on PET-MAD alone, about three times as hard and from another seed. In rev-vdW-DF2 its top was over 0.1 eV lower (about 14% of a typical barrier) in 24, and that much higher in 11. Only 10 of the lower ones were converged saddles that lead to the products, and those were at most 0.5 eV lower.", "As a test of the program alone, VASP made r²SCAN+rVV10 single points on the same structures for 1099 steps of smaller fragments without spin. Its barriers differed from our DFT code's by a mean 0.004 eV (0.6% of their mean size), and by at most 0.03."], "outcome": "The top is a saddle that was converged on DFT's forces, with a negative curvature along its mode. DFT relaxations from its two sides gave the structures before and after it. Those could stop at 0.05 eV/Å, so either may be a shelf and no true minimum.", "top_above_the_reactants_eV": {"rev-vdW-DF2": 1.49, "r²SCAN+rVV10": 1.52, "optB88-vdW": 1.56, "RPBE": 1.74, "range": "0.25 eV, 16% of their mean size (0.07 eV without RPBE)"}, "top_above_the_free_molecule_eV": {"rev-vdW-DF2": 1.23, "r²SCAN+rVV10": 1.26, "optB88-vdW": 1.23, "RPBE": 1.85, "range": "0.62 eV, 45% of their mean size (0.03 eV without RPBE)", "signs": "agree"}, "reaction_energy_eV": {"rev-vdW-DF2": 0.19, "r²SCAN+rVV10": 0.2, "optB88-vdW": 0.19, "RPBE": 0.39, "range": "0.20 eV, 82% of their mean size (0.01 eV without RPBE)", "signs": "agree"}, "rates": {"about": "By transition-state theory, at kT/h over the highest in free energy of the top and the two sides, with no tunnelling, diffusion or count of equivalent paths. Where two fragments meet, a constant is per site, and is to be multiplied by both coverages. The adsorbate's atoms vibrate harmonically on a rigid slab, with imaginary modes and those under 50 cm⁻¹ raised to that, which understates the entropy of what is loosely bound.", "°C": [200, 300, 400], "forward": {"rev-vdW-DF2_zero_point_change_to_the_top_eV": -0.18, "rev-vdW-DF2_prefactor_over_the_top_at_300_°C_per_s": "5.2e+11", "log10_rate_constant_per_s": {"rev-vdW-DF2": [-2.2, 0.2, 2.0], "r²SCAN+rVV10": [-2.5, 0.0, 1.8], "optB88-vdW": [-3.0, -0.4, 1.4], "RPBE": [-4.9, -2.0, 0.1], "range": [2.7, 2.2, 1.9], "range_without_RPBE": [0.8, 0.6, 0.6]}}, "backward": {"rev-vdW-DF2_zero_point_change_to_the_top_eV": -0.04, "rev-vdW-DF2_prefactor_over_the_top_at_300_°C_per_s": "7.3e+12", "log10_rate_constant_per_s": {"rev-vdW-DF2": [-0.5, 1.9, 3.6], "r²SCAN+rVV10": [-0.8, 1.7, 3.4], "optB88-vdW": [-1.3, 1.2, 3.0], "RPBE": [-1.2, 1.3, 3.1], "range": [0.8, 0.7, 0.6], "range_without_RPBE": [0.8, 0.7, 0.6]}}, "from_the_gas": {"about": "Of an ideal gas that is trapped at every collision, and then either leaves or takes this step, on 15 sites a nm².", "collisions_per_site_and_s_at_10_Pa": [12000.0, 11000.0, 10000.0], "log10_chance_per_collision": {"rev-vdW-DF2": [-14.9, -12.7, -11.2], "r²SCAN+rVV10": [-15.3, -13.0, -11.4], "optB88-vdW": [-15.0, -12.8, -11.2], "RPBE": [-21.5, -18.2, -15.8], "range": [6.6, 5.5, 4.6], "range_without_RPBE": [0.4, 0.3, 0.2]}}}, "in_rev-vdW-DF2": {"apart": {"CH3CH2CH3*": "no bond to the slab", "CH3CH2CH2*": "C to 1 Al", "H*": "H to 1 Al and 2 Ti"}, "along_the_path": {"before": {"eV_against_the_top_on_the_structures_mesh": -1.48, "parting_C8–H11_Å": 1.1, "bonded": "no bond to the slab"}, "top": {"eV_against_the_top_on_the_structures_mesh": 0.0, "parting_C8–H11_Å": 1.56, "bonded": "C to 1 Al; H to 1 Al"}, "after": {"eV_against_the_top_on_the_structures_mesh": -1.52, "parting_C8–H11_Å": 2.93, "bonded": "C to 1 Al; H to 1 Al and 2 Ti"}}, "at_the_top": {"bonds_to_the_slab_Å": {"C8–Al(s)": [2.23], "H11–Al(s)": [1.78]}, "own_bonds_Å": {"C1–C5": 1.53, "C5–C8": 1.52}, "bader_charge_e": -0.73, "bader_charges_e": {"C1": 0.03, "C5": 0.06, "C8": -0.41}, "work_function_eV": {"clean": 4.29, "with_it": 4.06}, "largest_move_of_a_slab_atom_Å": 0.18, "wavenumbers_cm-1": "1338i 29 56 75 138 170 201 249 451 606 727 784 886 929 1019 1043 1092 1179 1266 1287 1327 1359 1399 1415 1443 1450 2857 2878 2912 2935 2964 3001 3003", "structure_Å": "C1 0.00 0.00 4.29; H2 0.42 -0.89 4.77; H3 -0.93 0.27 4.82; H4 0.71 0.83 4.43; C5 -0.26 -0.25 2.80; H6 -0.94 -1.11 2.68; H7 0.68 -0.55 2.31; C8 -0.84 0.96 2.09; H9 -1.86 1.18 2.46; H10 -0.24 1.87 2.25; H11 -0.21 0.85 0.67; Al(s) -1.91 0.82 0.14"}}, "notes": ["In RPBE the reactant lies above the free molecule at this structure, so that method's rates here mean little.", "No barrier was sought between the gas and its adsorbed state."], "notes_on_the_results": {"doubts": ["The minimum just after the top lies 0.22 eV below the products apart, so the way back from there is that much higher."]}, "run_times": ["a search for a fragment's poses with the learned potential PET-MAD (95 atoms): 485 s on 16 vCPUs (AMD EPYC).", "a search for a step's saddles with the learned potential PET-MAD (95 atoms): 2,408 s on 16 vCPUs (Intel Xeon).", "rev-vdW-DF2 search for a saddle and its ends in our DFT code, with the learned potential PET-MAD choosing the steps, 2 runs (95 atoms): 655 to 899 s each on 16 vCPUs (AMD EPYC).", "rev-vdW-DF2 relaxation of a slab in our DFT code (84 atoms): 24 s on 16 vCPUs (AMD EPYC).", "rev-vdW-DF2 single point on a slab in our DFT code, with a search for lower electronic states, 3 runs (84 to 95 atoms): 22 to 590 s each on 16 vCPUs (AMD EPYC).", "r²SCAN+rVV10 single point on a slab in our DFT code, with a search for lower electronic states, 2 runs (84 to 95 atoms): 122 to 531 s each on 16 vCPUs (AMD EPYC).", "optB88-vdW single point on a slab in our DFT code, with a search for lower electronic states, 2 runs (84 to 95 atoms): 37 to 129 s each on 16 vCPUs (AMD EPYC, Intel Xeon).", "RPBE single point on a slab in our DFT code, with a search for lower electronic states, 2 runs (84 to 95 atoms): 27 to 45 s each on 16 vCPUs (AMD EPYC).", "searches for saddles and their ends with a learned potential, and not DFT (95 atoms): 25 s on one shared H100.", "rev-vdW-DF2 force constants of an adsorbate by finite differences in our DFT code, 2 runs (95 atoms): 414 to 619 s each on 16 vCPUs (AMD EPYC)."]}